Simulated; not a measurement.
{"formula": "Ti2PtAl3", "space_group": "Cmmm", "property": "relaxed structure and formation energy", "method": {"name": "r²SCAN", "program": "dft", "known_error": "On alloys and other crystals with few anions or none in our tests, it missed measured formation enthalpies by 0.05 eV per atom and volumes by 1.5% on average. Its competing phases and elements may have used any of our builds. Put on one zero, their energies agreed within 0.13 meV per atom in nine of ten, but about one magnetic run in fifty ended in another state."}, "notes": ["A learned potential took the relaxation's first steps, and DFT finished it. No distortion of lower symmetry was looked for, except any that an order of spins or orbitals brings, so the crystal may be unstable against one.", "The values with spin–orbit coupling rest on a further run, with no atom moved and the spins started along c. All the others leave it out.", "The hull is built from a list of measured and predicted phases of these elements, in the same method. Most of those were relaxed by a learned potential and then loosely by DFT, which in a few left the potential's cell as it was.", "In our tests the cohesive energies of 22 transition metals missed by 0.4 eV per atom on average, and a compound carries its elements' errors in proportion.", "The states at the Fermi level are averaged over about 0.1 eV.", "A label such as Al1 counts that element's sites, in the structure's order.", "The formation energy is relative to ω-Ti (lower in r²SCAN than its usual form), fcc Pt and fcc Al."], "caution": "Some of these results are doubtful; see the notes after them.", "structure": {"cell": {"a": 3.812, "b": 12.035, "c": 4.024}, "sites": [["Ti", "4i", 0, 0.3338, 0], ["Pt", "2c", 0.5, 0, 0.5], ["Al", "2a", 0, 0, 0], ["Al", "4j", 0, 0.1608, 0.5]], "relaxed_in": "r²SCAN", "before_relaxation": {"source": "a calculated one, made by putting other elements into a structure from the Materials Project or the Crystallography Open Database and relaxing it with the learned potential PET-OMat", "space_group": "Cmmm", "cell": {"a": 3.835, "b": 12.052, "c": 4.042}, "sites": [["Ti", "4i", 0, 0.334, 0], ["Pt", "2c", 0.5, 0, 0.5], ["Al", "2a", 0, 0, 0], ["Al", "4j", 0, 0.1626, 0.5]]}}, "values": {"formation_energy_eV_per_atom": -0.72, "energy_above_hull_meV_per_atom": 41, "cohesive_energy_eV_per_atom": 5.02, "band_gap_eV": 0.0, "states_at_fermi_level_per_eV_per_atom": 0.34, "unenhanced_sommerfeld_coefficient_mJ_per_K2_per_mol_of_atoms": 0.8, "density_g_per_cm3": 6.69, "volume_Å3_per_atom": 15.38, "magnetic_order": "antiferromagnetic", "kind_of_order_is_decided_in_this_method": true, "net_moment_μB_per_formula_unit": 0.0, "formation_energy_with_spin_orbit_eV_per_atom": -0.716, "band_gap_with_spin_orbit_eV": 0.0, "states_at_fermi_level_with_spin_orbit_per_eV_per_atom": 0.34, "dimensions_of_bonding": 3, "is_polar": false, "nearest_neighbours_Å": {"Pt–Al": 2.72, "Ti–Al": 2.76}, "neighbours": {"Ti": "8 Al (2 at 2.76, 4 at 2.77 and 2 at 2.90 Å), 2 Ti at 2.78 Å and 2 Pt at 2.84 Å [cuboctahedron]", "Pt": "8 Al (4 at 2.72 and 4 at 2.77 Å) and 4 Ti at 2.84 Å [cuboctahedron]", "Al1": "4 Ti at 2.76 Å, 4 Pt at 2.77 Å and 4 Al at 2.79 Å [cuboctahedron]", "Al2": "2 Pt at 2.72 Å, 6 Ti (4 at 2.77 and 2 at 2.90 Å) and 4 Al (2 at 2.79 and 2 at 2.87 Å) [cuboctahedron]"}, "shortest_distances_of_other_pairs_Å": {"Pt–Pt": 3.81}, "lowest_mixture_of_other_formulas": [{"formula": "Ti8Pt7Al15", "space_group": "Imm2", "share_of_atoms": 0.714, "formation_energy_eV_per_atom": -0.88, "structure_is_by_analogy": true}, {"formula": "TiAl", "space_group": "P4/mmm", "share_of_atoms": 0.286, "formation_energy_eV_per_atom": -0.444, "structure_is_from": "the Materials Project"}], "energy_above_that_mixture_meV_per_atom": 35}, "notes_on_the_results": {"notes": ["The crystal lies 41 meV per atom above another structure of this formula, one from Alexandria in space group P6_3/mmc. That structure has a formation energy of −0.762 eV per atom and 15.7 Å³ per atom, and is listed with 12 atoms in its primitive cell. On its own mesh of k-points, that structure's gap is zero in r²SCAN.", "DFT often gives a metal weak moments that the real one lacks, so this one's may not be real."]}, "run_times": {"relaxation_and_ground_state": ["The learned potential PET-MAD, first guess at the structure, which DFT may not use (6 atoms): 10 s on 4 vCPUs (AMD EPYC).", "r²SCAN single point, 18 runs: from 6 s (6 atoms, 324 k-points, light settings) to 66 s (12 atoms, 200 k-points, spin-polarised, light settings) on 4 vCPUs, summing to 8.8 min.", "r²SCAN single point, 3 runs (12 atoms, spin-polarised): from 6 s (270 k-points, light settings) to 11 s (480 k-points) on 16 vCPUs (AMD EPYC), summing to 25 s.", "r²SCAN relaxation (6 atoms, 400 k-points, spin-polarised, 6 steps): 22 s on 4 vCPUs (Intel Xeon 6975P-C).", "r²SCAN relaxation, 2 runs (12 atoms, spin-polarised, 5 steps): 4 s (200 k-points) and 4 s (480 k-points) on one H100 GPU.", "r²SCAN single point with band energies (12 atoms, 480 k-points, bands at 327 k-points, spin-polarised): 4 s on one H100 GPU.", "r²SCAN single point with density of states (12 atoms, 120 k-points, 960-point k-mesh for the density of states, spin-polarised): 26 s on 16 vCPUs (Intel Xeon).", "r²SCAN+SOC single point with density of states (12 atoms, 120 k-points, 960-point k-mesh for the density of states): 2.6 min on 16 vCPUs (AMD EPYC).", "Together these used 92 vCPU-minutes and 12 s of an H100."]}}